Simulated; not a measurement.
{"formula": "C12H11NO2S", "space_group": "P-1", "property": "effective masses", "method": {"name": "r²SCAN+rVV10 without spin–orbit coupling or phonons, as the bare bands' conductivity masses, averaged over each edge's carriers at 300 K", "program": "The DFT code and BoltzTraP2 26.3.1"}, "notes": ["A carrier's mass is the harmonic mean over directions.", "The distance to the next band is the least at one k-point, among the states within 0.1 eV of the edge.", "A density-of-states mass gives the effective density of states at 300 K, and can lie under the conductivity mass where a band isn't parabolic.", "Coordinates of k are in the reciprocal axes of the conventional cell.", "The remaining notes are on the crystal's structure and ground state.", "In a crystal of molecules, the gap in r²SCAN+rVV10 was typically 35 to 45% narrower than by G₀W₀ in our tests."], "values": {"electron_mass_mₑ": 5.2, "electron_masses_by_direction_mₑ": {"at 19° from [101]": 3.3, "at 26° from the normal to the ac plane": 6.1, "at 6° from [11−1]": 8.9}, "electron_density_of_states_mass_mₑ": 4.3, "effective_density_of_conduction_states_at_300_K_per_cm3": 2.3e+20, "conduction_bottom_at": "zone-boundary point k = (0.5, −0.5, 0.5)", "distance_to_the_next_conduction_band_eV": 0.14, "hole_mass_mₑ": 5.6, "hole_masses_by_direction_mₑ": {"at 22° from [101]": 2.4, "at 12° from b": 12, "at 13° from [10−1]": 26}, "hole_density_of_states_mass_mₑ": 5.4, "effective_density_of_valence_states_at_300_K_per_cm3": 3.1e+20, "valence_top_at": "zone-boundary point k = (0.5, 0, −0.5)", "distance_to_the_next_valence_band_eV": 0.11}, "structure": {"cell": {"a": 7.693, "b": 7.828, "c": 9.915, "alpha": 99.85, "beta": 96.85, "gamma": 106.06}, "sites": [["C", "2i", 0.0427, 0.3868, 0.3069], ["C", "2i", 0.0613, 0.6718, 0.8045], ["C", "2i", 0.169, 0.4495, 0.4327], ["C", "2i", 0.1864, 0.3282, 0.5192], ["C", "2i", 0.227, 0.0937, 0.6977], ["C", "2i", 0.2668, 0.5945, 1.0171], ["C", "2i", 0.2688, 0.7599, 0.3929], ["C", "2i", 0.2832, 0.6313, 0.4744], ["C", "2i", 0.3408, 0.2083, 0.1492], ["C", "2i", 0.3155, 0.3845, 0.6404], ["C", "2i", 0.4137, 0.6889, 0.5978], ["C", "2i", 0.4322, 0.5668, 0.6796], ["H", "2i", 0.0981, 0.1891, 0.4885], ["H", "2i", 0.0842, 0.089, 0.7017], ["H", "2i", 0.1501, 0.4928, 0.0373], ["H", "2i", 0.2567, 0.2055, 0.052], ["H", "2i", 0.253, 0.1553, 0.2206], ["H", "2i", 0.238, 0.022, 0.5959], ["H", "2i", 0.2772, 0.0316, 0.778], ["H", "2i", 0.3366, 0.5348, 0.9416], ["H", "2i", 0.3623, 0.6606, 0.1141], ["H", "2i", 0.4329, 0.1262, 0.1296], ["H", "2i", 0.4986, 0.1713, 0.3738], ["O", "2i", 0.3431, 0.2778, 0.7283], ["O", "2i", 0.4449, 0.3945, 0.2024], ["N", "2i", 0.2594, 0.8705, 0.3303], ["S", "2i", 0.1937, 0.7746, 0.9581]], "relaxed_in": "r²SCAN+rVV10", "starting_structure": "a measured one from the Crystallography Open Database"}, "ground_state": {"method": "r²SCAN+rVV10", "program": "dft", "energy_above_hull_meV_per_atom": 324, "magnetic_order": "none"}, "notes_on_the_results": {"notes": ["The remaining notes are on the crystal's structure and ground state.", "Its volume ends 7% smaller than in the measured structure from which it began. The calculation leaves out thermal and zero-point expansion."], "on_the_method": {"known_error": "We have no test on crystals of molecules or on bands as narrow as its electrons' and holes', whose masses depend strongly on the functional, and whose real carriers often hop as small polarons."}}, "run_times": {"this_property": ["r²SCAN+rVV10 single point with band energies, 5 runs (54 atoms, 18 k-points): from 21 s (bands at 58 k-points) to 52 s (bands at 320 k-points) on 16 vCPUs, summing to 2.8 min.", "BoltzTraP2, band interpolation and Boltzmann transport (54 atoms, 4 bands, 446 irreducible k-points): 4 s on 4 vCPUs (Intel Xeon).", "Together these used 45 vCPU-minutes."]}}